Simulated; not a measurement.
{"formula": "KLiPuSe3", "space_group": "Cmcm", "property": "electric field gradients and quadrupole couplings", "method": {"name": "r²SCAN+rVV10", "program": "dft", "known_error": "In our tests on 74 crystals, none a known magnet or with a U, 83 quadrupole couplings lay typically 10% from the measured ones, but small ones can be far off, and in four salts with nearly degenerate d orbitals Fe's Mössbauer splittings were mostly 1.6 to 3 times too large."}, "notes": ["The gradients are for atoms at rest. Vzz is the tensor's principal value of largest size. A coupling is the size of eQVzz/h, for the isotope's tabulated quadrupole moment Q (Stone, IAEA, INDC(NDS)-0833, 2021). A site's number counts its element's sites in the structure's order.", "Spin–orbit coupling is left out, which can move the gradients at and beside Pu. In our tests it moved some heavy elements' by next to nothing, and Bi's in Bi₂Se₃ by over half.", "The gradients are those of the magnetic state, whose order, uneven filling of the orbitals or slight distortion can give a site a gradient or an asymmetry that the structure's symmetry forbids. Where it makes a site's atoms differ, the largest is given. An NQR line leaves out the hyperfine field of that order, which would split it.", "The remaining notes are on the crystal's structure and ground state.", "A partly filled 5f shell has several states in r²SCAN, and a calculation can end in one that is up to 0.1 eV per atom above the lowest, with another gap and another ranking of the magnetic orders.", "r²SCAN puts the filled 5f levels of plutonium too high and the empty ones too low, so the real gap may be much wider than r²SCAN's.", "The ground state's band edges weren't searched for again with spin–orbit coupling, so its gap with that may be too wide. The ground state's two gaps alone don't show whether spin–orbit coupling has inverted the bands.", "r²SCAN+rVV10 can choose the wrong magnetic order, or give one to a crystal that really has none."], "caution": "Some of these results are doubtful; see the notes after them.", "values": {"sites": {"K": {"Vzz_1e21_V_per_m2": 0.115, "asymmetry": 0.8, "isotope": "39K", "quadrupole_coupling_size_MHz": 0.168, "highest_NQR_line_MHz": 0.093}, "Li": {"Vzz_1e21_V_per_m2": -0.047, "asymmetry": 0.7, "Vzz_axis": "along c", "isotope": "7Li", "quadrupole_coupling_size_MHz": 0.046, "highest_NQR_line_MHz": 0.025}, "Pu": {"Vzz_1e21_V_per_m2": null}, "Se1": {"Vzz_1e21_V_per_m2": -2.01, "asymmetry": 0.54}, "Se2": {"Vzz_1e21_V_per_m2": -3.09, "asymmetry": 0.49}}}, "structure": {"cell": {"a": 4.237, "b": 13.899, "c": 10.843}, "sites": [["K", "4c", 0, 0.2574, 0.25], ["Li", "4c", 0, 0.5372, 0.25], ["Pu", "4a", 0, 0, 0], ["Se", "4c", 0, 0.9392, 0.25], ["Se", "8f", 0, 0.3716, 0.5517]], "relaxed_in": "r²SCAN+rVV10", "starting_structure": "a calculated one from the Open Quantum Materials Database"}, "ground_state": {"method": "r²SCAN+rVV10", "program": "dft", "energy_above_hull_meV_per_atom": 17, "magnetic_order": "antiferromagnetic", "kind_of_order_is_decided_in_this_method": false}, "notes_on_the_results": {"notes": ["In 10²¹ V/m², Vzz comes out as −25.6 (asymmetry 0.32) at Pu. That isn't given as a value, since the f shell may be partly filled, and this calculation can't be relied on for which of its orbitals are filled.", "Where the asymmetry is near 1, Vzz's sign and axis say little.", "The remaining notes are on the crystal's structure and ground state.", "The ground state's moments on plutonium are the spins alone, without the orbital moments that spin–orbit coupling brings. The real moments on plutonium, and their order, may be quite different, or they may vanish.", "The magnetic order is undecided, since the lowest states are too close to rank with confidence."]}, "run_times": {"this_property": ["r²SCAN+rVV10 single point with electric field gradients (24 atoms, 72 k-points, spin-polarised): 59 s on 16 vCPUs (AMD EPYC)."]}}